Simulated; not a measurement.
{"formula": "TiTcBe4", "space_group": "F-43m", "property": "orbital make-up of the electronic states", "method": {"name": "r²SCAN, with Löwdin's projections of the states", "program": "our DFT code", "known_error": "In our tests on 61 crystals, our DFT code and VASP agreed within 0.05 eV on a centre and 1 point on a share nine times in ten, but another choice of orbitals often changes a share by 10 to 60% of itself, and typically moves a centre by 0.1 eV, or by 0.3 for an early metal's d and 0.7 for a metal's p."}, "notes": ["Our DFT code projects the states on free atoms' orbitals, made orthogonal by Löwdin's method, and our own script averages over energy, so counts and shares are approximate.", "A shell's centre is the mean energy of the middle 80% of its filled states, over all its element's atoms, and its marks are the means around their 10% and 90% points. Its count includes its share of the bonds, so a formally empty shell has one too.", "Energies are from the Fermi level, and states are counted down to −12 eV, or −17 for Ti 3d. A shell may have gaps between its marks, so its centre is a mean and needn't be a level. Weight in a distant band can pull a mark far out, and the centre too.", "Densities of states are of both spins, and are converged to about 5%, except beside narrow peaks and in dips. Those at the Fermi level are averaged over about 0.1 eV, so beside a steep edge they take in its tail.", "The rest of the states lies in shells that aren't named, such as most elements' outer s, or in no orbital, as between the atoms. Most metals' empty p shells aren't projected on, so their neighbours' counts and shares take in part of that weight."], "caution": "The crystal's structure or ground state is in some doubt; see the notes after the results.", "values": {"filled_shells": {"Ti 3d": {"electrons_per_atom": 2.7, "centre_eV": -1.37, "lower_mark_eV": -4.0, "upper_mark_eV": -0.3}, "Tc 4d": {"electrons_per_atom": 6.0, "centre_eV": -1.74, "lower_mark_eV": -3.8, "upper_mark_eV": -0.4}}, "states_at_the_fermi_level_per_eV_per_atom": 0.61, "mean_states_per_eV_per_atom_in_ranges_from_the_fermi_level": {"−1.5 to 0 eV": 0.71, "−0.3 to 0 eV": 0.8, "0 to 0.3 eV": 0.34, "0 to 1.5 eV": 0.19}, "shares_at_the_fermi_level_percent": {"Tc 4d": 42, "Ti 3d": 19, "the rest": 39}, "states_at_the_fermi_level_per_eV_per_atom_of_its_element": {"Ti 3d": 0.68, "Tc 4d": 1.56}}, "structure": {"cell": {"a": 6.254}, "sites": [["Ti", "4a", 0, 0, 0], ["Tc", "4c", 0.25, 0.25, 0.25], ["Be", "16e", 0.6236, 0.6236, 0.6236]], "relaxed_in": "r²SCAN", "starting_structure": "a calculated one from the Open Quantum Materials Database"}, "ground_state": {"method": "r²SCAN", "program": "our DFT code", "energy_above_hull_meV_per_atom": 0, "magnetic_order": "ferromagnetic", "kind_of_order_is_decided_in_this_method": false}, "notes_on_the_results": {"notes": ["Within 1.5 eV of the Fermi level the density of states, per eV and atom and averaged over about 0.1 eV, is highest (1.43) at −0.70 eV. It stays above half of that from −0.88 to −0.48 eV. Within 1.5 eV of the Fermi level it is lowest (0.066) at +0.85 eV.", "The remaining notes are on the crystal's structure and ground state.", "The magnetic order is undecided, since the lowest states are too close to rank with confidence. DFT often gives a metal weak moments that the real one lacks, so this one's may not be real."]}, "run_times": {"this_property": ["Our DFT code, r²SCAN single point with density of states (6 atoms, 10×10×10 k-mesh, 18×18×18 k-mesh for the density of states, spin-polarised): 51 s on 4 vCPUs (Intel Xeon).", "Our DFT code, r²SCAN single point with density of states (6 atoms, 15×15×15 k-mesh, 18×18×18 k-mesh for the density of states, spin-polarised): 23 s on 16 vCPUs (Intel Xeon).", "Together these used 9.5 vCPU-minutes."]}}